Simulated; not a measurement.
{"formula": "Y2Ge2O7", "space_group": "Fd-3m", "property": "point defect", "of": {"defect": "N on O's site", "site": ["O", "48f", 0.4236, 0.125, 0.125]}, "method": {"name": "HSE06 supercell at one k-point, with the atoms held where r²SCAN left them after a search in PBEsol, and corrected for its size", "program": "VASP 6.6.1, with our DFT code for the band gap and the permittivities, and pydefect 0.10.1 for the correction", "known_error": "Only two deep acceptors' levels were checked, which were 0.06 and 0.13 eV deeper than measured."}, "notes": ["The remaining notes are on the crystal's structure and ground state.", "The gap in r²SCAN is typically 20 to 30% too narrow, by our tests."], "caution": "Some of these results are doubtful; see the notes after them.", "values": {"host_band_gap_eV": 5.19, "stable_charges": [3, 0, -1], "further_charges_may_be_stable": true, "transition_levels": [{"charges": "+3/0", "above_valence_band_eV": 1.56, "below_conduction_band_eV": 3.62}, {"charges": "0/-1", "above_valence_band_eV": 2.3, "below_conduction_band_eV": 2.89}]}, "structure": {"origin_choice": 2, "cell": {"a": 9.915}, "sites": [["Y", "16c", 0, 0, 0], ["Ge", "16d", 0.5, 0.5, 0.5], ["O", "8a", 0.125, 0.125, 0.125], ["O", "48f", 0.4236, 0.125, 0.125]], "relaxed_in": "r²SCAN", "starting_structure": "a calculated one from the Materials Project"}, "ground_state": {"method": "r²SCAN", "program": "our DFT code", "energy_above_hull_meV_per_atom": 0, "magnetic_order": "none"}, "notes_on_the_results": {"notes": ["Charges from +3 to −1 were calculated, in a supercell of 88 atoms whose images lie 9.9 Å apart. There, at one mean-value k-point, away from Γ, VASP relaxed 20 defect structures with PBEsol, and then, with r²SCAN, the best at each charge that the defect held. A relaxation stops, often at its first step in the second functional, once it is predicted to gain under 4 meV more in the first or 8 meV in the second, and that gain is counted. One that runs out of steps may have up to 50 meV left. The size correction (after Kumagai and Oba) uses a static permittivity of 16.7. Of two sites it is on the one that is lowest at a charge of −1, by 0.58 eV in PBEsol. Its other charges were started only there, and on another site its levels may differ.", "VASP then ran HSE06 on five of the defect's structures and on the perfect cell, with the atoms held. Those are the states that were stable in r²SCAN or might become so, and the hybrid hasn't tested any other charge. The valence-band top is the perfect cell's highest level, moved by r²SCAN's step from its k-point to the true top, and the gap of 5.2 eV is HSE06's by our DFT code.", "As the Fermi level rises through the gap, the defect's charge goes from +3 to 0, then −1. (+3/0) lies 1.56 eV above the valence-band top and 3.62 eV below the conduction-band bottom. It takes more than one electron at once (negative U), and there the charge +2 lies 1.86 eV higher and +1 lies 0.29 eV higher. (0/−1) lies 2.30 eV above the valence-band top and 2.89 eV below the conduction-band bottom.", "Counting from the valence-band top, the study from r²SCAN's energies, in the same gap, has (+3/0) at 1.40 eV; (0/−1) at 2.38 eV.", "At a charge of −1, it has 2 Ge at 1.86 Å and 2 Y at 2.36 Å, where O had 2 Ge at 1.91 Å and 2 Y at 2.46 Å. At a charge of 0, with one unpaired electron and 74% of the atoms' spin on one N, it has 2 Ge at 1.92 Å and 2 Y at 2.55 Å, where O had 2 Ge at 1.91 Å and 2 Y at 2.46 Å. At a charge of +3, it has 2 O at 1.47 Å and 1 Ge at 1.84 Å, where O had 2 Ge at 1.91 Å and 2 Y at 2.46 Å (of which 2 Y are now 2.67 to 2.72 Å away and 1 Ge is now 3.42 Å away), and lies 1.3 Å off the site.", "No charge more positive than +3 was calculated, though it may reach one, so a level may be missing. Only the nearest neighbours are listed, so longer bonds may be left out.", "HSE06 often makes so wide a gap too narrow, by a few tenths of an eV or, in the widest, by over 2 eV, so levels may lie further from one edge or both than is given, and one just inside the true gap may be missed."]}, "run_times": {"this_property": ["Our DFT code, r²SCAN single point (22 atoms, 4×4×4 k-mesh): 6 s on 4 vCPUs (Intel Xeon 6975P-C).", "Our DFT code, HSE06 single point with band energies, 2 runs (22 atoms, 3×3×3 k-mesh, bands at 1 k-point): 18 to 24 s each on 16 vCPUs (AMD EPYC).", "Our DFT code, r²SCAN single point with band energies (22 atoms, 4×4×4 k-mesh, bands at 4 k-points): 7 s on 4 vCPUs (Intel Xeon 6975P-C).", "Our DFT code, r²SCAN DFPT Γ-point phonons, permittivity and Born charges with their ground state (22 atoms, 4×4×4 k-mesh, further k-points of its own for the field's response): 7.3 min on 4 vCPUs (AMD EPYC 7R43).", "pydefect, finite-size charge corrections, 25 runs: 2 to 5 s each on 4 vCPUs, summing to 60 s.", "Its runs, timed or not, include those on the perfect crystal, and the semilocal search for the defect's structures."]}}